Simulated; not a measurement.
{"formula": "Cu2As2O7", "space_group": "C2/m", "property": "magnetic ordering temperature, exchange couplings and magnons", "method": {"name": "r²SCAN fit to collinear orders' energies, with a classical Monte Carlo", "program": "The DFT code and UppASD 6.0.2", "known_error": "Our tests had too few crystals with such spins to give its error."}, "notes": ["The couplings are from the energies of collinear orders, with the relaxed crystal held. 20 runs were made, in cells of up to 22 atoms. The k-meshes have 36 to 80 points.", "The magnons are from linear spin-wave theory without anisotropy.", "This fit gave KCuF₃ five times its measured temperature, so with spins on Cu its temperatures may be far too high.", "The Curie–Weiss temperature is much rougher than an ordering temperature, and can have the wrong sign where couplings compete.", "A coupling's neighbours are the number of such pairs that an atom of its first site has, on average.", "With the same couplings, quantum spins S would have mean-field and Curie–Weiss temperatures (S + 1)/S times as large as these classical ones.", "The remaining notes are on the crystal's structure and ground state.", "A real form can lie above another if it is made at high pressure or temperature. DFT can also misrank two forms, as r²SCAN puts rutile above anatase, and hcp Co above bcc.", "r²SCAN can choose the wrong magnetic order, or give one to a crystal that really has none."], "caution": "Some of these results are doubtful; see the notes after them.", "structure": {"cell": {"a": 7.231, "b": 8.247, "c": 4.89, "beta": 111.35}, "sites": [["Cu", "4g", 0, 0.3136, 0], ["As", "4i", 0.2061, 0, 0.4049], ["O", "2c", 0, 0, 0.5], ["O", "4i", 0.3982, 0, 0.7334], ["O", "8j", 0.2072, 0.1676, 0.2158]], "relaxed_in": "r²SCAN", "starting_structure": "a measured one from the Crystallography Open Database"}, "values": {"neel_temperature_K": 56, "mean_field_temperature_K": 93, "curie_weiss_temperature_K": -93, "model_keeps_the_order": true, "magnon_bandwidth_meV": 55, "fastest_magnon_speed_km_per_s": 30, "slowest_magnon_speed_km_per_s": 2.1, "mean_spins_with_what_they_induce_μB": {"Cu": 1.0}, "chief_couplings": [{"pair": "Cu–Cu", "distance_Å": 3.07, "neighbours": 1, "spins": "opposed", "J_meV": -9.5}, {"pair": "Cu–Cu", "distance_Å": 3.76, "neighbours": 2, "spins": "parallel", "J_meV": 0.9}, {"pair": "Cu–Cu", "distance_Å": 5.02, "neighbours": 2, "spins": "parallel", "J_meV": -0.7}, {"pair": "Cu–Cu", "distance_Å": 5.17, "neighbours": 1, "spins": "opposed", "J_meV": -6.1}, {"pair": "Cu–Cu", "distance_Å": 6.41, "neighbours": 4, "spins": "opposed", "J_meV": -2.1}, {"pair": "Cu–Cu", "distance_Å": 7.23, "neighbours": 2, "spins": "parallel", "J_meV": -0.21}]}, "measured": ["Measured on Cu2As2O7 (C2/c): Néel temperature 10 K (roughly, from the magnetic susceptibility, on a single crystal)."], "ground_state": {"method": "r²SCAN", "program": "dft", "energy_above_hull_meV_per_atom": 12, "magnetic_order": "antiferromagnetic"}, "notes_on_the_results": {"notes": ["They are fitted to E = −Σ J e·e over pairs of unit vectors, so a positive J favours parallel spins. There are 11 couplings, out to 7.2 Å, which take in those of longer bonds. Of the couplings, 5 are too small to tell from none, and taken as none. The fit has no separate term for one bond within that reach. The fit misses the energies by 0.18 meV per spin, where those energies span 26 meV per spin.", "All of one atom's couplings add up to: Cu +24.1 meV. In such a sum each counts as positive where it favours this order. In the model, parallel spins lie 24 meV per spin above this order, with the structure held.", "In the model this order is stable against every small turn, so no spiral, canting or other order lies lower.", "In one direction its order has next to no stiffness, since its layers or chains are hardly coupled or since couplings cancel, and a lone layer or chain of such spins never quite orders. So the Monte Carlo's figure is only an estimate: the temperature at which the order spreads across the finite sample that was simulated, or across one of its layers. Whether and where the real crystal orders would depend on its anisotropy and on quantum fluctuations, which are left out.", "The remaining notes are on the crystal's structure and ground state.", "Another structure of this formula, a measured one (COD 4505377) in space group C2/c, lies 10 meV per atom below the crystal.", "Without a U, the gap in r²SCAN of a compound with moments on an open d shell can be several times too narrow."]}, "run_times": {"this_property": ["r²SCAN single point, 10 runs (spin-polarised): from 11 s (11 atoms, 80 k-points) to 37 s (22 atoms, 40 k-points) on 4 vCPUs (AMD EPYC), summing to 3.5 min.", "r²SCAN single point, 10 runs (22 atoms, spin-polarised): from 6 s (36 k-points) to 20 s (40 k-points) on 16 vCPUs (AMD EPYC), summing to 1.7 min.", "UppASD, classical Heisenberg Monte Carlo temperature scan with the model's ground state and spin waves (4 spins and 24 couplings per cell, supercells of some thousands of spins): 36 s on 16 vCPUs (AMD EPYC).", "Together these used 50 vCPU-minutes."]}}